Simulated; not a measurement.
{"formula": "Cs4AgCd3F12", "space_group": "I4/mmm", "property": "relaxed structure and formation energy", "method": {"name": "r²SCAN", "program": "dft", "known_error": "On oxides and halides in our tests, it missed measured formation enthalpies by 0.07 eV per atom and volumes by 1% on average. Its competing phases and elements may have used any of our builds. Put on one zero, their energies agreed within 0.13 meV per atom in nine of ten, but about one magnetic run in fifty ended in another state."}, "notes": ["A learned potential took the relaxation's first steps, and DFT finished it. No distortion of lower symmetry was looked for, except any that an order of spins or orbitals brings, so the crystal may be unstable against one.", "The hull is built from a list of measured and predicted phases of these elements, in the same method. Most of those were relaxed by a learned potential and then loosely by DFT, which in a few left the potential's cell as it was.", "In our tests the cohesive energies of 22 transition metals missed by 0.4 eV per atom on average, and a compound carries its elements' errors in proportion.", "A label such as Cd1 counts that element's sites, in the structure's order.", "The formation energy is relative to bcc Cs, fcc Ag, hcp Cd and F₂ molecules.", "Our list of phases has no other structure of this formula, so none was compared.", "r²SCAN can choose the wrong magnetic order, or give one to a crystal that really has none."], "caution": "Some of these results are doubtful; see the notes after them.", "structure": {"cell": {"a": 9.009, "c": 8.829}, "sites": [["Cs", "8f", 0.25, 0.25, 0.25], ["Ag", "2a", 0, 0, 0], ["Cd", "2b", 0, 0, 0.5], ["Cd", "4c", 0, 0.5, 0], ["F", "4d", 0, 0.5, 0.25], ["F", "4e", 0, 0, 0.2381], ["F", "8i", 0.2561, 0, 0], ["F", "8j", 0.2544, 0.5, 0]], "relaxed_in": "r²SCAN", "before_relaxation": {"source": "a calculated one from the Alexandria database", "space_group": "Im-3m", "cell": {"a": 9.101}, "sites": [["Cs", "8c", 0.25, 0.25, 0.25], ["Ag", "2a", 0, 0, 0], ["Cd", "6b", 0, 0.5, 0.5], ["F", "12d", 0.25, 0, 0.5], ["F", "12e", 0.2519, 0, 0]]}}, "values": {"formation_energy_eV_per_atom": -2.549, "energy_above_hull_meV_per_atom": 19, "cohesive_energy_eV_per_atom": 3.52, "band_gap_eV": 0.47, "density_g_per_cm3": 5.58, "volume_Å3_per_atom": 17.91, "magnetic_order": "antiferromagnetic", "kind_of_order_is_decided_in_this_method": true, "net_moment_μB_per_formula_unit": 0.0, "dimensions_of_bonding": 3, "is_polar": false, "nearest_neighbours_Å": {"Ag–F": 2.1, "Cd–F": 2.2, "Cs–F": 3.15}, "neighbours": {"Cs": "12 F (8 at 3.15, 2 at 3.18 and 2 at 3.19 Å) [CsF₁₂ cuboctahedron]", "Ag": "6 F (2 at 2.10 and 4 at 2.31 Å) [AgF₆ octahedron]", "Cd1 and Cd2": "6 F at 2.20 to 2.31 Å [CdF₆ octahedron]", "F1 and F4": "2 Cd at 2.21 to 2.29 Å (180° apart) and 4 Cs at 3.15 to 3.18 Å", "F2 and F3": "1 Ag at 2.10 to 2.31 Å, 1 Cd at 2.20 to 2.31 Å (Ag–F–Cd 180°) and 4 Cs at 3.15 to 3.19 Å"}, "shortest_distances_of_other_pairs_Å": {"Cs–Ag": 3.88, "Cs–Cd": 3.88}, "lowest_mixture_of_other_formulas": [{"formula": "CsCdF3", "space_group": "Pm-3m", "share_of_atoms": 0.75, "formation_energy_eV_per_atom": -2.729, "structure_is_from": "the Materials Project"}, {"formula": "CsAgF3", "space_group": "I4/mcm", "share_of_atoms": 0.25, "formation_energy_eV_per_atom": -2.085, "structure_is_from": "the Materials Project"}], "energy_above_that_mixture_meV_per_atom": 19}, "notes_on_the_results": {"notes": ["The crystal's relaxation began in space group Im-3m with 20 atoms in the primitive cell, and didn't keep that symmetry.", "Through its 6 F, Ag shares corners with 6 Cd. Through its 6 F, each Cd shares corners with 2 Ag and 4 Cd (Cd–F–Cd 180°). That count leaves out Cs.", "The starting structure's symmetry leaves electrons in a partly filled degenerate level, so strains that split it were tried too, and led to this state.", "Whether the band gap is direct is left open, since the calculated cell, of 40 atoms, is nearly 8 copies of a smaller one, whose bands it folds together.", "Without a U, the gap in r²SCAN of a compound with moments on an open d shell can be several times too narrow."]}, "run_times": {"relaxation_and_ground_state": ["The learned potential PET-MAD, first guess at the structure, which DFT may not use (20 atoms): 17 s on 4 vCPUs (AMD EPYC).", "r²SCAN single point, 11 runs (20 atoms): from 8 s (5×5×5 k-mesh, light settings) to 26 s (4×4×4 k-mesh, spin-polarised, light settings) on 4 vCPUs (Intel Xeon), summing to 3.2 min.", "r²SCAN single point, 10 runs (spin-polarised): from 11 s (20 atoms, 256 k-points) to 36 s (40 atoms, 128 k-points) on 16 vCPUs, summing to 3.7 min.", "r²SCAN relaxation, 2 runs (20 atoms, 5×5×5 k-mesh, spin-polarised): 7 s (4 steps) and 30 s (10 steps) on 16 vCPUs.", "r²SCAN single point with band energies, 2 runs (40 atoms, 63 k-points, spin-polarised): 73 s (bands at 27 k-points) and 1.9 min (bands at 72 k-points) on 16 vCPUs (Intel Xeon).", "Together these used 2.2 vCPU-hours."]}}